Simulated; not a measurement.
{"formula": "YbCuBi", "space_group": "P6_3mc", "property": "phonon spectrum", "method": {"name": "harmonic phonons by finite displacements in r²SCAN", "program": "The DFT code for the forces and phonopy 4.13 for the interpolation, with our own scripts for the force constants and sums", "known_error": "In our tests on crystals that r²SCAN makes metals without moments, the entropy at 298 K was typically 2% from the measured one and at worst 13% too low (13 crystals), the highest optical frequency at Γ, without any longitudinal shift, typically 4% and at worst 14% (14), and the zone's boundary wasn't tested."}, "notes": ["The force constants are from frozen waves at 8 distinct wavevectors, on a superlattice that is at least 15 Å across.", "The electrons are smeared by 0.15 eV, which weakens any anomaly that comes from the Fermi surface.", "The sums over the modes are given whether or not the crystal survives to each temperature, and leave out anharmonicity, thermal expansion and the electrons' part.", "The k-points can move a metal's low modes far: in our tests a denser mesh raised one by half in one metal, and made a large imaginary one real in another.", "An instability that the Fermi surface causes between the calculated wavevectors could be missed, as could a weak one to a uniform strain.", "The Debye temperature is that of a Debye spectrum with the same mean frequency, and can lie far from the usual one, which rests on the sound waves.", "The dispersion's lines are in the reciprocal axes of the conventional cell, and run from Γ up to the wave that doubles the primitive cell. A point with * is interpolated, which is least sure for the lowest branches, and can make a real mode imaginary.", "The vibrations are calculated without spin–orbit coupling, which can shift them with such heavy atoms.", "The remaining notes are on the crystal's structure and ground state.", "r²SCAN binds trivalent Yb too weakly, by about 0.6 eV for each Yb atom beyond its usual error, and divalent YbCl₂ by 0.4, in our tests against measurement."], "caution": "The crystal's structure or ground state is in some doubt; see the notes after the results.", "structure": {"cell": {"a": 4.609, "c": 7.54}, "sites": [["Yb", "2a", 0, 0, 0], ["Cu", "2b", "1/3", "2/3", 0.1768], ["Bi", "2b", "1/3", "2/3", 0.7681]], "relaxed_in": "r²SCAN", "starting_structure": "a calculated one from the Materials Project"}, "values": {"has_imaginary_modes": false, "highest_frequency_cm-1": 150, "optical_frequencies_at_gamma_cm-1": [69, 69, 77, 78, 79, 79, 92, 94, 104, 104, 105, 145, 145, 148, 148], "frequencies_at_zone_boundary_cm-1": {"M": [36, 40, 49, 59, 67, 70, 70, 82, 83, 93, 102, 105, 111, 116, 140, 142, 146, 150], "L": [42, 42, 54, 54, 62, 62, 78, 78, 89, 89, 102, 102, 114, 114, 141, 141, 148, 148], "A": [42, 42, 42, 42, 51, 51, 83, 83, 96, 96, 96, 96, 101, 101, 146, 146, 146, 146]}, "dispersion_cm-1": {"(ζ, 0, 0)": {"ζ = 0": [0, 0, 0, 69, 69, 77, 78, 79, 79, 91, 94, 105, 105, 105, 145, 145, 148, 148], "ζ = 1/8*": [18, 21, 34, 62, 70, 71, 74, 77, 85, 91, 94, 103, 106, 107, 145, 146, 148, 148], "ζ = 1/4": [32, 38, 49, 59, 68, 71, 72, 75, 85, 89, 100, 101, 109, 109, 145, 145, 146, 149], "ζ = 3/8*": [35, 42, 49, 58, 65, 68, 77, 79, 84, 93, 96, 103, 109, 115, 143, 143, 146, 149], "ζ = 1/2": [36, 40, 49, 59, 67, 70, 70, 82, 83, 93, 102, 105, 111, 116, 140, 142, 146, 150]}, "(ζ, ζ, 0)": {"ζ = 0": [0, 0, 0, 69, 69, 77, 78, 79, 79, 91, 94, 105, 105, 105, 145, 145, 148, 148], "ζ = 1/6*": [39, 44, 44, 60, 64, 67, 75, 82, 86, 88, 97, 103, 109, 109, 144, 145, 147, 149], "ζ = 1/4": [36, 46, 53, 57, 66, 66, 73, 81, 90, 96, 102, 104, 109, 112, 140, 141, 148, 149], "ζ = 1/3*": [39, 39, 58, 62, 62, 66, 76, 76, 94, 96, 105, 105, 113, 113, 138, 138, 147, 150], "ζ = 1/2": [36, 40, 49, 59, 67, 70, 70, 82, 83, 93, 102, 105, 111, 116, 140, 142, 146, 150]}, "(0, 0, ζ)": {"ζ = 0": [0, 0, 0, 69, 69, 77, 78, 79, 79, 91, 94, 105, 105, 105, 145, 145, 148, 148], "ζ = 1/8*": [11, 11, 14, 65, 65, 75, 78, 82, 82, 91, 95, 104, 104, 105, 145, 145, 148, 148], "ζ = 1/4*": [22, 22, 27, 59, 59, 69, 79, 87, 87, 89, 96, 102, 102, 105, 146, 146, 147, 147], "ζ = 3/8*": [32, 32, 40, 51, 51, 61, 80, 86, 92, 92, 99, 100, 100, 103, 146, 146, 147, 147], "ζ = 1/2": [42, 42, 42, 42, 51, 51, 83, 83, 96, 96, 96, 96, 101, 101, 146, 146, 146, 146]}}, "density_of_states": {"bin_width_cm-1": 10, "percent_of_modes": [0, 0, 1, 6, 7, 7, 10, 8, 9, 11, 12, 5, 0, 2, 20, 0]}, "mean_frequency_cm-1": 92, "mean_frequency_by_element_cm-1": {"Yb": 80, "Cu": 108, "Bi": 87}, "debye_temperature_of_the_mean_frequency_K": 176, "widest_gap_cm-1": 22, "branch_groups": [{"branches": 14, "range_cm-1": [0, 116], "kinetic_energy_percent": {"Yb": 41, "Bi": 37, "Cu": 22}}, {"branches": 4, "range_cm-1": [138, 150], "kinetic_energy_percent": {"Cu": 74, "Bi": 20}}], "zero_point_energy_meV_per_atom": 17.1, "vibrational_free_energy_meV_per_atom": {"50 K": 15, "100 K": 7, "200 K": -25, "298 K": -69, "600 K": -248, "1000 K": -546}, "vibrational_entropy_J_per_K_mol_atoms": {"50 K": 9.4, "100 K": 22.2, "200 K": 38.0, "298 K": 47.7, "600 K": 65.0, "1000 K": 77.7}, "isochoric_heat_capacity_J_per_K_mol_atoms": {"50 K": 14.6, "100 K": 21.3, "200 K": 23.9, "298 K": 24.5, "600 K": 24.8, "1000 K": 24.9}, "isochoric_specific_heat_at_298_K_J_per_g_K": 0.165, "mean_on_site_force_constant_N_per_m": {"Yb": 72, "Cu": 50, "Bi": 106}, "rms_displacement_along_one_axis_at_298_K_Å": {"Yb": 0.104, "Cu": 0.139, "Bi": 0.091}, "rms_displacement_along_one_axis_at_0_K_Å": {"Yb": 0.038, "Cu": 0.055, "Bi": 0.033}, "rms_displacement_by_axis_at_298_K_Å": {"Yb": {"c": 0.098, "perpendicular to c": 0.107}, "Cu": {"c": 0.188, "perpendicular to c": 0.107}, "Bi": {"c": 0.098, "perpendicular to c": 0.087}}}, "ground_state": {"method": "r²SCAN", "program": "dft", "energy_above_hull_meV_per_atom": 58, "magnetic_order": "none"}, "notes_on_the_results": {"notes": ["The zone's boundary is listed only where a wave doubles the cell. The softest mode there has 47% of its kinetic energy on Cu, 32% on Yb and 22% on Bi. Cu moves furthest.", "The remaining notes are on the crystal's structure and ground state.", "Learned potentials relaxed some other structures of this formula and put them higher, and DFT didn't calculate them, so one may still be lower.", "r²SCAN puts ytterbium's filled 4f states too high, which often closes a gap. In that functional the crystal's electrons nearly fill whole bands, so the real one may well be a semiconductor.", "Spin–orbit coupling takes the ground state's density of states at the Fermi level from 0.18 to 1.28 per eV per atom. So large a change may come from a sharp peak, and is then unreliable."]}, "run_times": {"this_property": ["r²SCAN single point (6 atoms, 1,152 k-points): 63 s on 4 vCPUs (Intel Xeon).", "r²SCAN single point, 43 runs: from 40 s (6 atoms, 1,152 k-points) to 15 min (24 atoms, 288 k-points) on 16 vCPUs, summing to 3.6 h.", "phonopy, phonon spectrum and thermal properties from given force constants (6 atoms): 2 s on 4 vCPUs (Intel Xeon).", "phonopy, phonon density of states from given force constants (6 atoms): 1 s on 4 vCPUs (Intel Xeon).", "phonopy, phonon dispersion from given force constants (6 atoms): 1 s on 4 vCPUs (Intel Xeon).", "Together these used 58 vCPU-hours."]}}